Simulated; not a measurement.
{"formula": "Rb3AgPu2S6", "space_group": "C2/m", "property": "relaxed structure and formation energy", "method": {"name": "r²SCAN+rVV10", "program": "dft", "known_error": "On compounds of Pa to Cm in our tests, with or without rVV10, it missed over 50 measured formation enthalpies by 0.07 to 0.08 eV per atom and 147 volumes by 2.2% on average."}, "notes": ["A learned potential took the relaxation's first steps, and DFT finished it. No distortion of lower symmetry was looked for, except any that an order of spins or orbitals brings, so the crystal may be unstable against one.", "The values with spin–orbit coupling rest on a further run, with no atom moved and the spins started along c. All the others leave it out. With Pa to Cm we haven't tested the coupling's effect on the formation energy against measurement, and it can differ much between functionals and between programs.", "The hull is built from a list of measured and predicted phases of these elements, in the same method. Most of those were relaxed by a learned potential and then loosely by DFT, which in a few left the potential's cell as it was.", "In our tests the cohesive energies of 22 transition metals missed by 0.4 eV per atom on average, and a compound carries its elements' errors in proportion.", "In our tests the cohesive energies of Th to Cm missed by up to 1 eV per atom.", "The density takes Pu's mass number as 244.", "A label such as Rb1 counts that element's sites, in the structure's order.", "The formation energy is relative to bcc Rb, fcc Ag, distorted δ-Pu (not its usual form, antiferromagnetic in r²SCAN+rVV10, unlike the real metal) and orthorhombic S₈.", "Our list of phases has no other structure of this formula, so none was compared.", "A partly filled 5f shell has several states in r²SCAN, and a calculation can end in one that is up to 0.1 eV per atom above the lowest, with another gap and another ranking of the magnetic orders.", "The moments on plutonium are the spins alone, without the orbital moment, which opposes the spin and is usually as large or larger. The real moments on plutonium, and their order, may be quite different, or they may vanish. With five 5f electrons plutonium's real moment is about 1 μB at most, and with six it is zero, so a larger spin here doesn't mean a larger real moment.", "Plutonium has no stable isotope, so this crystal is radioactive.", "r²SCAN+rVV10 can choose the wrong magnetic order, or give one to a crystal that really has none."], "structure": {"cell": {"a": 6.927, "b": 12.279, "c": 7.919, "beta": 107.17}, "sites": [["Rb", "2a", 0, 0, 0], ["Rb", "4g", 0, 0.3443, 0], ["Ag", "2d", 0, 0.5, 0.5], ["Pu", "4h", 0, 0.1664, 0.5], ["S", "4i", 0.2156, 0, 0.6899], ["S", "8j", 0.2417, 0.3222, 0.6965]], "relaxed_in": "r²SCAN+rVV10", "before_relaxation": {"source": "a calculated one from the Alexandria database", "space_group": "C2/m", "cell": {"a": 7.031, "b": 12.239, "c": 7.968, "beta": 106.81}, "sites": [["Rb", "2a", 0, 0, 0], ["Rb", "4g", 0, 0.3426, 0], ["Ag", "2d", 0, 0.5, 0.5], ["Pu", "4h", 0, 0.1671, 0.5], ["S", "4i", 0.2123, 0, 0.6868], ["S", "8j", 0.2415, 0.3221, 0.6932]]}}, "values": {"formation_energy_eV_per_atom": -1.508, "energy_above_hull_meV_per_atom": 45, "cohesive_energy_eV_per_atom": 4.14, "band_gap_eV": 0.54, "gap_is_direct": false, "least_direct_gap_eV": 0.59, "density_g_per_cm3": 5.39, "volume_Å3_per_atom": 26.82, "magnetic_order": "antiferromagnetic", "kind_of_order_is_decided_in_this_method": true, "net_moment_μB_per_formula_unit": 0.0, "formation_energy_with_spin_orbit_eV_per_atom": -1.52, "band_gap_with_spin_orbit_eV": 0.5, "dimensions_of_bonding": 3, "is_polar": false, "nearest_neighbours_Å": {"Pu–S": 2.7, "Ag–S": 2.81, "Rb–S": 3.23}, "neighbours": {"Rb1": "6 S (2 at 3.23 and 4 at 3.35 Å) [RbS₆ octahedron, angles 74 to 106°]", "Rb2": "6 S (2 at 3.26, 2 at 3.27 and 2 at 3.32 Å) [RbS₆ octahedron, angles 72 to 108°]", "Ag": "6 S (2 at 2.81 and 4 at 2.91 Å) [AgS₆ octahedron, angles 83 to 97°]", "Pu": "6 S (2 at 2.70 and 4 at 2.71 Å) [PuS₆ octahedron, angles 82 to 94°]", "S1": "2 Pu at 2.71 Å, 1 Ag at 2.81 Å and 3 Rb (1 at 3.23 and 2 at 3.27 Å)", "S2": "2 Pu at 2.70 and 2.71 Å, 1 Ag at 2.91 Å and 3 Rb (1 at 3.26, 1 at 3.32 and 1 at 3.35 Å)"}, "shortest_distances_of_other_pairs_Å": {"Rb–Rb": 3.82}, "lowest_mixture_of_other_formulas": [{"formula": "Rb2PuS3", "space_group": "C2/m", "share_of_atoms": 0.5, "formation_energy_eV_per_atom": -1.693, "structure_is_from": "Alexandria"}, {"formula": "RbAgPuS3", "space_group": "Cmcm", "share_of_atoms": 0.5, "formation_energy_eV_per_atom": -1.415, "structure_is_by_analogy": true}], "energy_above_that_mixture_meV_per_atom": 45}, "notes_on_the_results": {"notes": ["Through its 6 S, Ag shares edges with 6 Pu. Through its 6 S, Pu shares edges with 3 Ag and 3 Pu. That count leaves out Rb.", "Its gap is called direct or indirect in the zone of the magnetic cell, which is twice as large as the crystal's primitive cell and folds its bands. r²SCAN puts the filled 5f levels of plutonium too high and the empty ones too low, so the real gap may be much wider than r²SCAN's.", "Spin–orbit coupling changes the gap by at most a third, and on average narrows the direct gaps by under a third of the least one, so the bands are taken not to be inverted by it."]}, "run_times": {"relaxation_and_ground_state": ["The learned potential PET-OMat, first guess at the structure, which DFT may not use (12 atoms): 9 s on 4 vCPUs (Intel Xeon).", "r²SCAN+rVV10 single point, 4 runs (12 atoms, spin-polarised): from 67 s (36 k-points, light settings) to 6.7 min (30 k-points) on 4 vCPUs (Intel Xeon), summing to 11 min.", "r²SCAN+rVV10 single point, 15 runs (spin-polarised): from 23 s (12 atoms, 48 k-points, light settings) to 2.6 min (24 atoms, 80 k-points) on 16 vCPUs, summing to 17 min.", "r²SCAN+rVV10 relaxation, 3 runs (spin-polarised): from 2.4 min (12 atoms, 80 k-points, 6 steps) to 6.6 min (24 atoms, 32 k-points, 7 steps) on 16 vCPUs, summing to 14 min.", "r²SCAN+rVV10 single point with band energies, 4 runs (24 atoms, spin-polarised): from 52 s (18 k-points, bands at 15 k-points) to 4.0 min (80 k-points, bands at 99 k-points) on 16 vCPUs (Intel Xeon), summing to 10 min.", "r²SCAN+rVV10+SOC single point with band energies, 2 runs (24 atoms, 18 k-points): 11 min (bands at 15 k-points) and 77 min (with a search for the band edges over many further k-points) on 16 vCPUs.", "Together these used 35 vCPU-hours."]}}